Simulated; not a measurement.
{"formula": "Cs3KCo2Cl8", "space_group": "P-3m1", "property": "effective masses", "method": {"name": "r²SCAN+U+rVV10 without spin–orbit coupling or phonons, as the bare bands' conductivity masses, averaged over each edge's carriers at 300 K", "program": "The DFT code and BoltzTraP2 26.3.1"}, "notes": ["A carrier's mass is the harmonic mean over directions.", "The distance to the next band is the least at one k-point, among the states within 0.1 eV of the edge.", "The masses are averaged over magnetic domains.", "The moments are held in their order, which a real crystal may have lost at 300 K. Another order, even of nearly the same energy, can halve or double a heavy mass.", "Values are capped at 50 mₑ. A heavier mass is only rough, and the interpolation's noise can make it far too light.", "These masses can depend strongly on the U, and with the same U two codes differed by a quarter in one of our tests. Real carriers in such a crystal may hop as small polarons, which are left out.", "The remaining notes are on the crystal's structure and ground state.", "In our tests on five chlorides and bromides, the gap in r²SCAN with a U was up to 1.5 eV too narrow.", "r²SCAN+U+rVV10 can choose the wrong magnetic order, or give one to a crystal that really has none."], "caution": "Some of these results are doubtful; see the notes after them.", "structure": {"cell": {"a": 7.402, "c": 9.634}, "sites": [["Cs", "1a", 0, 0, 0], ["Cs", "2d", "1/3", "2/3", 0.3718], ["K", "1b", 0, 0, 0.5], ["Co", "2d", "1/3", "2/3", 0.7995], ["Cl", "2d", "1/3", "2/3", 0.0305], ["Cl", "6i", 0.1718, 0.8282, 0.701]], "relaxed_in": "r²SCAN+U+rVV10 (U = 2.3 eV on Co)", "starting_structure": "a calculated one from the Alexandria database"}, "values": {"electron_mass_mₑ": 26, "electron_masses_by_direction_mₑ": {"in the ab plane": 32, "along c": 18}, "electron_density_of_states_mass_mₑ": 9.3, "effective_density_of_conduction_states_at_300_K_per_cm3": 7.1e+20, "distance_to_the_next_conduction_band_of_its_spin_eV": 0.0, "hole_mass_mₑ": 49, "hole_masses_by_direction_mₑ": {"in the ab plane": 35, "along c": "over 50"}, "hole_density_of_states_mass_mₑ": 21, "effective_density_of_valence_states_at_300_K_per_cm3": 2.4e+21, "distance_to_the_next_valence_band_of_its_spin_eV": 0.0}, "ground_state": {"method": "r²SCAN+U+rVV10", "program": "dft", "energy_above_hull_meV_per_atom": 38, "magnetic_order": "antiferromagnetic", "kind_of_order_is_decided_in_this_method": false}, "notes_on_the_results": {"notes": ["Holes: 35.4 mₑ in the ab plane and 220 along c, with a harmonic mean of 49.2. Their density-of-states mass, with all bands and valleys, is 20.6 mₑ. At the edge's own wavevector, the next band of its spin lies 0.01 eV lower. Among the states within 0.1 eV of the edge, that vertical distance falls to zero.", "The magnetic cell is twice as large as the crystal's primitive cell. That folds the bands, so the next band can be the same one, brought from another wavevector.", "The remaining notes are on the crystal's structure and ground state.", "The magnetic order is undecided, since the lowest states are too close to rank with confidence.", "The gap depends on the order: in r²SCAN+U+rVV10 and on the same k-points, another state, with a net moment of 6.0 μB per formula unit, has a gap that is 0.10 eV narrower."], "on_the_method": {"known_error": "We have no test on magnets or on bands as narrow as its electrons' and holes', whose masses depend strongly on the functional and the U, and whose real carriers often hop as small polarons."}}, "run_times": {"this_property": ["r²SCAN+U+rVV10 single point with band energies, 7 runs (28 atoms, 72 k-points, spin-polarised): from 63 s (bands at 25 k-points) to 6.3 min (bands at 78 k-points) on 16 vCPUs (Intel Xeon), summing to 25 min.", "BoltzTraP2, band interpolation and Boltzmann transport (28 atoms, 28 bands, 63 irreducible k-points): 7 s on 4 vCPUs (Intel Xeon).", "Together these used 6.6 vCPU-hours."]}}